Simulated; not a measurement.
{"formula": "Mn4CoPt15", "space_group": "P4/mmm", "property": "relaxed structure and formation energy", "method": {"name": "r²SCAN", "program": "our DFT code", "known_error": "On magnetic metals in our tests, it missed measured formation enthalpies by 0.08 eV per atom and volumes by 2% on average. Its competing phases and elements may have used any of our builds. Put on one zero, their energies agreed within 0.13 meV per atom in nine of ten, but about one magnetic run in fifty ended in another state."}, "notes": ["A learned potential took the relaxation's first steps, and DFT finished it. No distortion of lower symmetry was looked for, except any that an order of spins or orbitals brings, so the crystal may be unstable against one.", "The values with spin–orbit coupling rest on a further run, with no atom moved and the spins started along c. All the others leave it out. In our tests on six compounds, our DFT code and VASP differed by 0.01 eV per atom on average in the coupling's effect on the formation energy.", "The hull is built from a list of measured and predicted phases of these elements, in the same method. Most of those were relaxed by a learned potential and then loosely by DFT, which in a few left the potential's cell as it was.", "In our tests the cohesive energies of 22 transition metals missed by 0.4 eV per atom on average, and a compound carries its elements' errors in proportion.", "The states at the Fermi level are averaged over about 0.1 eV.", "A label such as Mn1 counts that element's sites, in the structure's order.", "The formation energy is relative to antiferromagnetic δ-Mn (lower in r²SCAN than its usual form), ferromagnetic fcc Co (lower in r²SCAN than its usual form) and fcc Pt.", "Our list of phases has no other structure of this formula, so none was compared.", "r²SCAN puts the magnetic metals Cr, Fe and Co too low in energy beside many of their compounds, so one that has been made can seem unstable, most of all where that element is among its competing phases. In our tests, the formation energies of CoSb, Co₂P, Zr₂Co, HfCo₂, FeGe, FeSi and Cr₃Si lay about 0.1 to 0.2 eV per atom above measured ones, but those of Pt's alloys with Cr or Fe (CrPt₃, FePt, FePt₃ and Fe₃Pt) lay about as far below.", "r²SCAN can give a metal moments that are too large, or that the real one lacks, and can choose the wrong order."], "values": {"formation_energy_eV_per_atom": -0.436, "energy_above_hull_meV_per_atom": 2, "cohesive_energy_eV_per_atom": 5.58, "band_gap_eV": 0.0, "states_at_fermi_level_per_eV_per_atom": 0.76, "unenhanced_sommerfeld_coefficient_mJ_per_K2_per_mol_of_atoms": 1.79, "density_g_per_cm3": 17.92, "volume_Å3_per_atom": 14.85, "magnetic_order": "ferromagnetic", "kind_of_order_is_decided_in_this_method": true, "net_moment_μB_per_formula_unit": 21.74, "formation_energy_with_spin_orbit_eV_per_atom": -0.413, "band_gap_with_spin_orbit_eV": 0.0, "states_at_fermi_level_with_spin_orbit_per_eV_per_atom": 0.79, "dimensions_of_bonding": 3, "is_polar": false, "nearest_neighbours_Å": {"Co–Pt": 2.73, "Pt–Pt": 2.73, "Mn–Pt": 2.76}, "neighbours": {"Mn1 and Mn2": "12 Pt at 2.76 to 2.78 Å [cuboctahedron]", "Co": "12 Pt (8 at 2.73 and 4 at 2.76 Å) [cuboctahedron]", "Pt1": "8 Pt at 2.73 Å and 4 Co at 2.76 Å [cuboctahedron]", "Pt2, Pt3, Pt4 and Pt6": "8 Pt at 2.76 to 2.77 Å and 4 Mn at 2.76 to 2.77 Å [cuboctahedron]", "Pt5": "2 Co at 2.73 Å, 8 Pt (2 at 2.73, 4 at 2.76 and 2 at 2.77 Å) and 2 Mn at 2.78 Å [cuboctahedron]"}, "shortest_distances_of_other_pairs_Å": {"Mn–Mn": 3.9, "Co–Co": 3.9, "Mn–Co": 3.91}, "lowest_mixture_of_other_formulas": [{"formula": "MnPt3", "space_group": "Pm-3m", "share_of_atoms": 0.8, "formation_energy_eV_per_atom": -0.515, "structure_is_from": "the Materials Project"}, {"formula": "Co2Pt7", "space_group": "Fmmm", "share_of_atoms": 0.15, "formation_energy_eV_per_atom": -0.123, "structure_is_by_analogy": true}, {"formula": "CoPt2", "space_group": "I4/mmm", "share_of_atoms": 0.05, "formation_energy_eV_per_atom": -0.152, "structure_is_from": "Alexandria"}], "energy_above_that_mixture_meV_per_atom": 2}, "structure": {"cell": {"a": 3.897, "c": 19.562}, "sites": [["Mn", "2g", 0, 0, 0.1997], ["Mn", "2g", 0, 0, 0.3997], ["Co", "1a", 0, 0, 0], ["Pt", "1c", 0.5, 0.5, 0], ["Pt", "2e", 0, 0.5, 0.5], ["Pt", "2h", 0.5, 0.5, 0.1988], ["Pt", "2h", 0.5, 0.5, 0.3996], ["Pt", "4i", 0, 0.5, 0.0981], ["Pt", "4i", 0, 0.5, 0.2994]], "relaxed_in": "r²SCAN", "before_relaxation": {"source": "a guess, made by putting other elements into another crystal's structure, and relaxing or resizing it with learned potentials", "space_group": "P4/mmm", "cell": {"a": 3.901, "c": 19.534}, "sites": [["Mn", "2g", 0, 0, 0.1989], ["Mn", "2g", 0, 0, 0.3998], ["Co", "1a", 0, 0, 0], ["Pt", "1c", 0.5, 0.5, 0], ["Pt", "2e", 0, 0.5, 0.5], ["Pt", "2h", 0.5, 0.5, 0.1985], ["Pt", "2h", 0.5, 0.5, 0.3996], ["Pt", "4i", 0, 0.5, 0.0978], ["Pt", "4i", 0, 0.5, 0.2992]]}}, "notes_on_the_results": {"notes": ["The relaxed crystal is itself among the listed phases, one built by analogy with a form of Mn₄CoNi₁₅."]}, "run_times": {"relaxation_and_ground_state": ["The learned potential PET-OMat, first guess at the structure, which DFT may not use (20 atoms): 13 s on 4 vCPUs (Intel Xeon).", "Our DFT code, r²SCAN single point (20 atoms, 32 k-points, spin-polarised): 24 s on 4 vCPUs (AMD EPYC).", "Our DFT code, r²SCAN single point, 32 runs (spin-polarised): from 7 s (20 atoms, 144 k-points, light settings) to 6.0 min (80 atoms, 64 k-points, light settings) on 16 vCPUs, summing to 29 min.", "Our DFT code, r²SCAN relaxation, 5 runs (spin-polarised, 4 steps): from 14 s (20 atoms, 128 k-points) to 4.0 min (40 atoms, 432 k-points) on 16 vCPUs, summing to 6.5 min.", "Our DFT code, r²SCAN single point with band energies (20 atoms, 864 k-points, bands at 96 k-points, spin-polarised): 93 s on 16 vCPUs (Intel Xeon).", "Our DFT code, r²SCAN single point with density of states (20 atoms, 98 k-points, 784-point k-mesh for the density of states, spin-polarised): 49 s on 16 vCPUs (Intel Xeon).", "Our DFT code, r²SCAN+SOC single point with density of states (20 atoms, 98 k-points, 784-point k-mesh for the density of states): 2.7 min on 16 vCPUs (Intel Xeon).", "Together these used 11 vCPU-hours."]}}